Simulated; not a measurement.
{"formula": "Cu2MgSiS4", "space_group": "I-42m", "property": "point defect", "of": {"defect": "Al on Si's site"}, "method": {"name": "HSE06 supercell at one k-point, with the atoms held where r²SCAN left them after a search in PBEsol, and corrected for its size", "program": "VASP 6.6.1, with our DFT code for the band gap and the permittivities, and pydefect 0.10.1 for the correction"}, "notes": ["Charges from +1 to −1 were calculated, in a supercell of 48 atoms whose images lie 9.9 Å apart. There, at one mean-value k-point, away from Γ, VASP relaxed nine defect structures with PBEsol, and then, with r²SCAN, the best at each charge that the defect held. A relaxation stops, often at its first step in the second functional, once it is predicted to gain under 4 meV more in the first or 8 meV in the second, and that gain is counted. One that runs out of steps may have up to 50 meV left. The size correction (after Kumagai and Oba) uses a static permittivity of 8.2.", "Only the nearest neighbours are listed, so longer bonds may be left out.", "The remaining notes are on the crystal's structure and ground state.", "r²SCAN puts Cu's and Ag's filled d levels too high, so such a compound's gap is typically 0.6 to 1.1 eV too narrow, and can close."], "caution": "Some of these results are doubtful; see the notes after them.", "structure": {"cell": {"a": 5.391, "c": 10.228}, "sites": [["Cu", "4d", 0, 0.5, 0.25], ["Mg", "2a", 0, 0, 0], ["Si", "2b", 0, 0, 0.5], ["S", "8i", 0.2249, 0.2249, 0.3742]], "relaxed_in": "r²SCAN", "starting_structure": "a calculated one from the Open Quantum Materials Database"}, "values": {"host_band_gap_eV": 2.98, "stable_charges": [0, -1], "transition_levels": [{"charges": "0/-1", "above_valence_band_eV": null, "below_conduction_band_eV": null}]}, "ground_state": {"method": "r²SCAN", "program": "our DFT code", "energy_above_hull_meV_per_atom": 3, "magnetic_order": "none"}, "notes_on_the_results": {"notes": ["VASP then ran HSE06 on three of the defect's structures and on the perfect cell, with the atoms held. Those are the states that were stable in r²SCAN or might become so, and the hybrid hasn't tested any other charge. The valence-band top is the perfect cell's highest level, moved by r²SCAN's step from its k-point to the true top, and the gap of 3.0 eV is HSE06's by our DFT code.", "A carrier is widely spread in the hybrid. In so small a cell its exchange with itself and the size correction then make its level too deep, so that isn't settled. In our tests such acceptors came out 0.15 to 0.35 eV deeper than measured.", "As the Fermi level rises through the gap, the defect's charge goes from 0 to −1. (0/−1) isn't settled, and came out 0.38 eV above the valence-band top and 2.59 eV below the conduction-band bottom. No positive state was found to be stable in the gap (though the crossing (+1/0) lies only 0.10 eV inside the valence band).", "Counting from the valence-band top, the study from r²SCAN's energies, in the same gap, has (0/−1) at 0.20 eV.", "At a charge of −1, it has 4 S at 2.24 Å, where Si had 4 S at 2.14 Å. At a charge of 0, with one unpaired electron and 54% of the atoms' spin on six Cu and two S, it has 4 S at 2.24 Å, where Si had 4 S at 2.14 Å.", "At a charge of 0 a carrier has a wide orbital, which in so small a cell gains up to 0.15 eV too much by exchange with itself, so it may be bound that much less.", "HSE06 often makes so wide a gap too narrow, by a few tenths of an eV or, in the widest, by over 2 eV, so levels may lie further from one edge or both than is given, and one just inside the true gap may be missed."], "on_the_method": {"known_error": "Only two deep acceptors' levels were checked, which were 0.06 and 0.13 eV deeper than measured."}}, "run_times": {"this_property": ["Our DFT code, r²SCAN single point (8 atoms, 75 k-points): 7 s on 4 vCPUs (Intel Xeon).", "Our DFT code, HSE06 single point with band energies (8 atoms, 75 k-points, bands at 4 k-points): 22 s on 16 vCPUs (Intel Xeon).", "Our DFT code, r²SCAN single point with band energies (8 atoms, 147 k-points, bands at 4 k-points): 7 s on 4 vCPUs (Intel Xeon).", "Our DFT code, r²SCAN DFPT Γ-point phonons, permittivity and Born charges with their ground state (8 atoms, 5×5×5 k-mesh, further k-points of its own for the field's response): 21 s on 16 vCPUs (AMD EPYC).", "pydefect, finite-size charge corrections, 12 runs: 2 to 4 s each on 4 vCPUs, summing to 32 s.", "Its runs, timed or not, include those on the perfect crystal, and the semilocal search for the defect's structures."]}}